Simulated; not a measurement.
{"formula": "CuSi2P3", "space_group": "Imm2", "property": "lattice thermal conductivity", "of": {"temperature_K": 600}, "method": {"name": "the phonons' Boltzmann equation with three-phonon, four-phonon and isotope scattering but none by electrons, and wave-like tunnelling between branches, on forces from r²SCAN", "program": "The DFT code, phono3py 4.13 and FourPhonon 1.3, with our own scripts for the force constants", "known_error": "In our test of r²SCAN near 300 K on 44 crystals that are bonded in three dimensions, it lay typically 13% above single crystals' measured values and 50% above polycrystals', and one in ten was off by a factor of 2. None of those was a metal or a magnet, or held hydrogen."}, "notes": ["The crystal is taken as perfectly ordered, and any mixing of its elements on one kind of site, as in a solid solution, would usually lower the conductivity, and greatly if their masses differ widely.", "The conductivity is a mean over directions, for the perfect lattice as it is at 0 K, whether or not that survives to this temperature.", "The force constants were fitted to the forces in 244 randomly displaced supercells, without the long-range forces of Born charges, which need a gap.", "In r²SCAN the crystal has no gap, or one of under 0.1 eV. Heat that electrons carry, which is most of a good metal's, is left out, and so is their scattering of phonons. In our test, InAs, InSb and black phosphorus, whose calculated gaps are under 0.1 eV, came within 13% of their measured conductivities. Cu, TiC and θ-TaN came within 15% of the lattice's part in published calculations that have that scattering, but W was 4 times as high. Al was about 2 to 3.5 times as high as published even without it. TiN, HfN, TaC and NbC, which were checked for their high values, were 4 to 9 times as high as published lattice parts.", "The strongest bonds set the cubic forces' share, which says little of a loosely held atom.", "The carriers' medians are weighted by the heat that each mode carries, and that of the free path needn't be the product of the other two. These medians follow whichever modes still carry the heat, so more scattering can raise them.", "Branches are counted from the lowest at each wavevector.", "The phonons' mesh has 2,210 wavevectors, and a listed mode's share of the heat is that of all its equivalent wavevectors together. The modes nearest Γ also stand for the longer waves that the mesh misses, so their shares, and those of the lowest frequencies, depend on the mesh.", "Tunnelling between branches is in the conductivity, and is left out of the shares of the heat and of the medians.", "The grains' walls are taken to scatter every phonon. The values by axis within one grain have the bulk crystal's tunnelling.", "An element's sites are numbered in the order in which the structure lists them.", "The heat capacity and the diffusivity too are the vibrations' alone.", "The supercells' electrons are smeared by 0.2 eV, which weakens any anomaly that comes from the Fermi surface.", "Wavevectors q are in the reciprocal axes of the conventional cell. After ≡ comes the shortest equivalent one."], "caution": "The crystal's structure or ground state is in some doubt; see the notes after the results.", "structure": {"cell": {"a": 3.682, "b": 11.032, "c": 5.273}, "sites": [["Cu", "2a", 0, 0, 0], ["Si", "4d", 0, 0.3367, 0.0096], ["P", "2b", 0, 0.5, 0.2522], ["P", "4d", 0, 0.1664, 0.2505]], "relaxed_in": "r²SCAN", "starting_structure": "a calculated one from the Alexandria database"}, "values": {"conductivity_W_per_m_K": 13, "conductivity_by_axis_W_per_m_K": {"a": 16, "b": 12, "c": 10}, "isotopically_pure_conductivity_W_per_m_K": 13, "conductivity_in_100_nm_grains_W_per_m_K": 6.0, "conductivity_by_axis_within_one_100_nm_grain_W_per_m_K": {"a": 8.8, "b": 4.7, "c": 4.6}, "frequency_below_which_heat_is_carried_in_100_nm_grains_cm-1": {"50%": 100, "90%": 205}, "percent_of_heat_by_the_lowest_three_branches_in_100_nm_grains": 61, "lattice_thermal_diffusivity_mm2_per_s": 5.9, "isochoric_heat_capacity_MJ_per_m3_K": 2.2, "heat_carriers": {"median_free_path_nm": 130, "median_speed_km_per_s": 3.8, "median_lifetime_ps": 30, "percent_of_heat_capacity_that_carries_half_the_heat": 0.38}, "frequency_below_which_heat_is_carried_cm-1": {"50%": 56, "90%": 175}, "percent_of_heat_by_frequency_cm-1": {"0 to 25": 11, "25 to 50": 33, "50 to 75": 20, "75 to 100": 11, "100 to 125": 7, "125 to 150": 5, "150 to 175": 4, "175 to 200": 4, "200 to 225": 2, "over 225": 3}, "percent_of_heat_by_branch": {"1": 35, "2": 29, "3": 17, "4": 6, "5": 3, "6": 4, "7 to 18": 7}, "modes_that_carry_the_most_heat": [{"branch": 1, "at": "q = (1/17, 0, 0)", "equivalent_wavevectors": 2, "frequency_cm-1": 19, "speed_km_per_s": 3.5, "lifetime_ps": 750, "percent_of_heat": 4.6}, {"branch": 1, "at": "q = (1/17, 1/5, 1/13)", "equivalent_wavevectors": 8, "frequency_cm-1": 35, "speed_km_per_s": 4.1, "lifetime_ps": 120, "percent_of_heat": 3.4}, {"branch": 2, "at": "q = (0, 1/5, 1/13)", "equivalent_wavevectors": 4, "frequency_cm-1": 32, "speed_km_per_s": 4.0, "lifetime_ps": 220, "percent_of_heat": 3.2}, {"branch": 3, "at": "q = (0, 0, 1/13)", "equivalent_wavevectors": 2, "frequency_cm-1": 33, "speed_km_per_s": 6.8, "lifetime_ps": 160, "percent_of_heat": 3.2}, {"branch": 1, "at": "q = (0, 1/5, 0)", "equivalent_wavevectors": 2, "frequency_cm-1": 21, "speed_km_per_s": 3.4, "lifetime_ps": 460, "percent_of_heat": 3.1}, {"branch": 3, "at": "q = (1/17, 0, 0)", "equivalent_wavevectors": 2, "frequency_cm-1": 40, "speed_km_per_s": 7.1, "lifetime_ps": 88, "percent_of_heat": 2.2}, {"branch": 3, "at": "q = (0, 1/5, 0)", "equivalent_wavevectors": 2, "frequency_cm-1": 48, "speed_km_per_s": 7.6, "lifetime_ps": 64, "percent_of_heat": 2.1}, {"branch": 1, "at": "q = (1/17, 1/5, 0)", "equivalent_wavevectors": 4, "frequency_cm-1": 37, "speed_km_per_s": 4.7, "lifetime_ps": 96, "percent_of_heat": 1.9}], "heat_capacity_weighted_anharmonic_linewidth_percent_of_frequency": 1.5, "cubic_forces_at_classical_thermal_displacements_percent_of_harmonic": 23, "four_phonon_percent_of_heat_carrying_phonons_scattering": 12, "tunnelling_percent_of_conductivity": 1}, "ground_state": {"method": "r²SCAN", "program": "dft", "energy_above_hull_meV_per_atom": 5, "magnetic_order": "none"}, "notes_on_the_results": {"notes": ["The conductivity would be 14% higher without four-phonon scattering, and 1% lower in the relaxation-time approximation.", "Our own correction for the longest sound waves, which phono3py's mesh samples poorly, gives 15% of the conductivity.", "By the fitted force constants, the lowest optical mode at Γ is 102 cm⁻¹, moving the atoms mostly along a, with 44% of its kinetic energy on Cu, 36% on P (24% on P2 and 12% on P1) and 20% on Si; and the lowest mode of the waves that double the cell, at the zone-boundary point q = (0, 0, 1) ≡ (0, 1, 0), is 79 cm⁻¹, moving the atoms mostly along a, with 72% of its kinetic energy on Cu and 27% on P (26% on P1).", "A separate calculation of its harmonic spectrum, by frozen waves, found no imaginary mode at its own wavevectors.", "The remaining notes are on the crystal's structure and ground state.", "The crystal lies 5 meV per atom above another structure of this formula, one from Alexandria in space group Cc.", "The ground state's bands, in r²SCAN, touch or overlap only slightly, and that functional can close a real gap."]}, "run_times": {"this_property": ["Drawing of randomly displaced supercells: 1 s on 4 vCPUs (Intel Xeon).", "r²SCAN single point, 200 runs: from 7 s (18 atoms, 63 k-points) to 93 s (30 atoms, 96 k-points) on 16 vCPUs, summing to 41 min.", "r²SCAN single point, 48 runs (18 atoms, 48 k-points): 15 to 23 s each on 4 vCPUs (AMD EPYC), summing to 14 min.", "phono3py and FourPhonon, phonon Boltzmann transport with three-phonon scattering and randomly sampled four-phonon processes, after a fit of force constants to given forces (6 atoms, 2,210 three-phonon q-points): 7.0 min on 16 vCPUs (AMD EPYC).", "Together these used 14 vCPU-hours."]}}